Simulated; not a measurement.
{"formula": "SnTe5", "space_group": "P2/m", "property": "electric field gradients and quadrupole couplings", "method": {"name": "r²SCAN+rVV10", "program": "dft", "known_error": "In our tests on 74 crystals, 83 quadrupole couplings of various elements lay typically 10% from the measured ones, and within 25% four times in five, though small ones can be far off."}, "notes": ["The gradients are for atoms at rest. Vzz is the tensor's principal value of largest size. A site's number counts its element's sites in the structure's order.", "Spin–orbit coupling is left out, which can move the gradients at and beside Sn and Te. In our tests it moved some heavy elements' by next to nothing, and Bi's in Bi₂Se₃ by over half."], "caution": "Some of these results are doubtful; see the notes after them.", "structure": {"cell": {"a": 5.629, "b": 4.244, "c": 8.106, "beta": 94.69}, "sites": [["Sn", "1a", 0, 0, 0], ["Te", "1f", 0, 0.5, 0.5], ["Te", "2m", 0.2882, 0, 0.3359], ["Te", "2n", 0.3327, 0.5, 0.8623]], "relaxed_in": "r²SCAN+rVV10", "starting_structure": "a calculated one from the Alexandria database"}, "values": {"sites": {"Sn": {"Vzz_1e21_V_per_m2": -3.66, "asymmetry": 0.49, "Vzz_axis": "towards a neighbouring Te"}, "Te1": {"Vzz_1e21_V_per_m2": -58.0, "asymmetry": 0.08}, "Te2": {"Vzz_1e21_V_per_m2": 10.9, "asymmetry": 0.2}, "Te3": {"Vzz_1e21_V_per_m2": 40.7, "asymmetry": 0.32}}}, "ground_state": {"method": "r²SCAN+rVV10", "program": "dft", "energy_above_hull_meV_per_atom": 42, "magnetic_order": "none"}, "notes_on_the_results": {"notes": ["By Löwdin's projections, Sn's p orbital along the axis of Vzz holds 0.76 electrons, and the two across it 0.73 each on average. These counts move charge from anions to cations, so they compare only between sites with like neighbours, and to about 0.03 electron. In our tests an imbalance of under 0.2 electron followed the gradient poorly.", "At Te1, Te2 and Te3, a coarser mesh of k-points may change the gradient by up to a quarter, or by 0.04 × 10²¹ V/m² where it is small."]}, "run_times": {"this_property": ["r²SCAN+rVV10 single point with electric field gradients, 2 runs (6 atoms): 15 s (1,008 k-points) and 22 s (2,080 k-points) on 16 vCPUs (AMD EPYC).", "r²SCAN+rVV10 single point (6 atoms, 432 k-points): 8 s on 16 vCPUs (AMD EPYC).", "Together these used 12 vCPU-minutes."]}}